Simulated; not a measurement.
{"formula": "CsZnUSe3", "space_group": "Cmcm", "property": "orbital make-up of the electronic states", "method": {"name": "r²SCAN+rVV10, with Löwdin's projections of the states", "program": "our DFT code", "known_error": "In our tests on 61 crystals, our DFT code and VASP agreed within 0.05 eV on a centre and 1 point on a share nine times in ten, but another choice of orbitals often changes a share by 10 to 60% of itself, and typically moves a centre by 0.1 eV, or by 0.3 for an early metal's d and 0.7 for a metal's p."}, "notes": ["Our DFT code projects the states on free atoms' orbitals, made orthogonal by Löwdin's method, and our own script averages over energy, so counts and shares are approximate.", "A shell's centre is the mean energy of the middle 80% of its filled states, over all its element's atoms, and its marks are the means around their 10% and 90% points. Its count includes its share of the bonds, so a formally empty shell has one too.", "In our tests against measurement (in arXiv:1505.05245 and arXiv:2007.11150), r²SCAN put the d states of Zn and Cd 1.6 to 3.2 eV too high.", "Energies are from the valence-band top, and states are counted down to −12 eV, or −17 for Cs 5p, Zn 3d, U 6d and Se 4p. A shell may have gaps between its marks, so its centre is a mean and needn't be a level. Weight in a distant band can pull a mark far out, and the centre too.", "In reality the 5f states of U are much changed by spin–orbit coupling and by correlation, which are left out, so their figures are only a rough guide.", "The shares of the highest filled and the lowest empty state are means over any states that are degenerate with them. Those within 0.3 eV can differ, since a flatter band nearby can outweigh that state.", "The rest of the states lies in shells that aren't named, such as most elements' outer s, or in no orbital, as between the atoms. At the lowest empty state it is so large that the named shells are a poor description. Most metals' empty p shells aren't projected on, so their neighbours' counts and shares take in part of that weight.", "The empty d shell of Cs isn't projected on, so the other atoms' shares take in part of that weight.", "The d shell of U is wide enough to take in part of the neighbours' states, so its weight in the filled states can be too high.", "These states are calculated without spin–orbit coupling, which would split Cs 5p and Se 4p, and could mix or swap the make-up of the band edges.", "The remaining notes are on the crystal's structure and ground state.", "A partly filled 5f shell has several states in r²SCAN, and a calculation can end in one that is up to 0.1 eV per atom above the lowest, with another gap and another ranking of the magnetic orders.", "The ground state's moments on uranium are the spins alone, without the orbital moments that spin–orbit coupling brings. The real moments on uranium, and their order, may be quite different, or they may vanish.", "r²SCAN puts the filled 5f levels of uranium too high and the empty ones too low, so the real gap may be much wider than r²SCAN's.", "The ground state's band edges weren't searched for again with spin–orbit coupling, so its gap with that may be too wide. The ground state's two gaps alone don't show whether spin–orbit coupling has inverted the bands.", "With spin–orbit coupling a gap in r²SCAN+rVV10 is usually too narrow, unless the bands are inverted, so it needn't be nearer the real one than the gap without.", "r²SCAN+rVV10 can choose the wrong magnetic order, or give one to a crystal that really has none."], "values": {"filled_shells": {"Cs 5p": {"electrons_per_atom": 6.0, "centre_eV": -9.95, "lower_mark_eV": -10.2, "upper_mark_eV": -9.7}, "Zn 3d": {"electrons_per_atom": 10.0, "centre_eV": -8.48, "lower_mark_eV": -8.6, "upper_mark_eV": -8.4}, "U 6d": {"electrons_per_atom": 2.0, "centre_eV": null, "lower_mark_eV": null, "upper_mark_eV": -3.1}, "U 5f": {"electrons_per_atom": 3.2, "centre_eV": -0.45, "lower_mark_eV": -2.5, "upper_mark_eV": -0.2}, "Se 4p": {"electrons_per_atom": 4.8, "centre_eV": -3.77, "lower_mark_eV": -5.7, "upper_mark_eV": -2.7}}, "shares_within_0.3_eV_of_the_valence_band_top_percent": {"U 5f": 91, "Se 4p": 5, "U 6d": 2, "the rest": 2}, "shares_within_0.3_eV_of_the_conduction_band_bottom_percent": {"U 6d": 51, "Se 4p": 13, "U 5f": 8, "the rest": 29}, "shares_of_the_highest_filled_state_percent": {"U 5f": 91, "Se 4p": 9}, "shares_of_the_lowest_empty_state_percent": {"U 6d": 29, "Se 4p": 11, "the rest": 60}}, "structure": {"cell": {"a": 4.23, "b": 15.724, "c": 11.259}, "sites": [["Cs", "4c", 0, 0.26, 0.25], ["Zn", "4c", 0, 0.5409, 0.25], ["U", "4a", 0, 0, 0], ["Se", "4c", 0, 0.9465, 0.25], ["Se", "8f", 0, 0.3779, 0.5663]], "relaxed_in": "r²SCAN+rVV10", "starting_structure": "a calculated one from the Alexandria database"}, "ground_state": {"method": "r²SCAN+rVV10", "program": "our DFT code", "energy_above_hull_meV_per_atom": 9, "magnetic_order": "antiferromagnetic"}, "notes_on_the_results": {"notes": ["Part of U 6d lies far down, among the s bands, which pull its lower mark down to −14.0 eV, and can pull its centre too, which comes out at −5.46 eV, so neither is given as a value.", "The highest energy at which Cs 5p holds most of the states is −9.65 eV, and the next band begins 1.00 eV above that."]}, "run_times": {"this_property": ["Our DFT code, r²SCAN+rVV10 single point with density of states (24 atoms, 63 k-points, 260-point k-mesh for the density of states, spin-polarised): 7.7 min on 16 vCPUs (Intel Xeon)."]}}